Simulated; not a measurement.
{"formula": "Ba6Ag5Ga", "space_group": "Immm", "property": "relaxed structure and formation energy", "method": {"name": "r²SCAN", "program": "dft", "known_error": "On alloys and other crystals with few anions or none in our tests, it missed measured formation enthalpies by 0.05 eV per atom and volumes by 1.5% on average. Its competing phases and elements may have used any of our builds. Put on one zero, their energies agreed within 0.13 meV per atom in nine of ten, but about one magnetic run in fifty ended in another state."}, "notes": ["A learned potential took the relaxation's first steps, and DFT finished it. No distortion of lower symmetry was looked for, except any that an order of spins or orbitals brings, so the crystal may be unstable against one.", "The hull is built from a list of measured and predicted phases of these elements, in the same method. Most of those were relaxed by a learned potential and then loosely by DFT, which in a few left the potential's cell as it was.", "In our tests the cohesive energies of 22 transition metals missed by 0.4 eV per atom on average, and a compound carries its elements' errors in proportion.", "The states at the Fermi level are averaged over about 0.1 eV.", "A label such as Ba1 counts that element's sites, in the structure's order.", "The formation energy is relative to bcc Ba, fcc Ag and α-Ga.", "Our list of phases has no other structure of this formula, so none was compared."], "values": {"formation_energy_eV_per_atom": -0.255, "energy_above_hull_meV_per_atom": 49, "cohesive_energy_eV_per_atom": 2.71, "band_gap_eV": 0.0, "states_at_fermi_level_per_eV_per_atom": 0.88, "unenhanced_sommerfeld_coefficient_mJ_per_K2_per_mol_of_atoms": 2.08, "density_g_per_cm3": 5.82, "volume_Å3_per_atom": 34.06, "magnetic_order": "none", "dimensions_of_bonding": 3, "is_polar": false, "nearest_neighbours_Å": {"Ba–Ga": 3.49, "Ba–Ag": 3.51}, "neighbours": {"Ba1": "6 Ag (2 at 3.51, 2 at 3.56 and 2 at 3.57 Å), 2 Ga at 3.52 Å and 6 Ba (5 at 4.04 and 1 at 4.18 Å)", "Ba2": "1 Ga at 3.49 Å, 7 Ag at 3.51 to 3.59 Å and 6 Ba at 4.04 to 4.15 Å", "Ag1": "8 Ba (4 at 3.51 and 4 at 3.56 Å)", "Ag2": "8 Ba (6 at 3.55 and 2 at 3.57 Å)", "Ag3": "8 Ba (2 at 3.51, 4 at 3.53 and 2 at 3.59 Å)", "Ga": "8 Ba (4 at 3.49 and 4 at 3.52 Å) [cube]"}, "lowest_mixture_of_other_formulas": [{"formula": "BaAg", "space_group": "Pnma", "share_of_atoms": 0.833, "formation_energy_eV_per_atom": -0.267, "structure_is_from": "the Materials Project"}, {"formula": "Ba8Ga7", "space_group": "P2_13", "share_of_atoms": 0.096, "formation_energy_eV_per_atom": -0.468, "structure_is_from": "the Materials Project"}, {"formula": "Ba5Ga6", "space_group": "P6_3/mcm", "share_of_atoms": 0.07, "formation_energy_eV_per_atom": -0.515, "structure_is_from": "the Materials Project"}], "energy_above_that_mixture_meV_per_atom": 49}, "structure": {"cell": {"a": 5.758, "b": 8.221, "c": 17.269}, "sites": [["Ba", "4g", 0, 0.2542, 0], ["Ba", "8l", 0, 0.2477, 0.3358], ["Ag", "2b", 0, 0.5, 0.5], ["Ag", "4i", 0, 0, 0.1676], ["Ag", "4j", 0.5, 0, 0.3337], ["Ga", "2c", 0.5, 0.5, 0]], "relaxed_in": "r²SCAN", "before_relaxation": {"source": "a calculated one from the Alexandria database", "space_group": "Immm", "cell": {"a": 5.824, "b": 8.254, "c": 17.476}, "sites": [["Ba", "4g", 0, 0.2539, 0], ["Ba", "8l", 0, 0.2478, 0.3359], ["Ag", "2b", 0, 0.5, 0.5], ["Ag", "4i", 0, 0, 0.168], ["Ag", "4j", 0.5, 0, 0.3337], ["Ga", "2c", 0.5, 0.5, 0]]}}, "notes_on_the_results": {"notes": ["No lower state came from starting with parallel spins."]}, "run_times": {"relaxation_and_ground_state": ["The learned potential PET-MAD, first guess at the structure, which DFT may not use (12 atoms): 17 s on 4 vCPUs (AMD EPYC).", "r²SCAN single point, 4 runs (12 atoms): from 26 s (72 k-points, light settings) to 44 s (72 k-points, spin-polarised, light settings) on 4 vCPUs (Intel Xeon), summing to 2.5 min.", "r²SCAN single point (12 atoms, 240 k-points): 8 s on 16 vCPUs (AMD EPYC).", "r²SCAN relaxation (12 atoms, 120 k-points, 4 steps): 13 s on 16 vCPUs (Intel Xeon).", "r²SCAN single point with band energies (12 atoms, 135 k-points, bands at 116 k-points): 16 s on 16 vCPUs (AMD EPYC).", "Together these used 21 vCPU-minutes."]}}